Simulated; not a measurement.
{"formula": "Al2CS", "space_group": "I-42d", "property": "surface energy and band edges", "of": {"face": "(1 0 1)", "terminations": ["Al, with C at 0.23 Å beneath it as cut", "S, with Al at 0.56 Å beneath it as cut"]}, "method": {"name": "r²SCAN on a slab", "program": "dft"}, "notes": ["The cut breaks 11.0 Al–S (2.38 Å) and 3.7 Al–C (1.95 Å) bonds per nm², for the two new faces together.", "The slab's two sides differ, so its energy and stress are their means, and any pair of numbers is in the order of the terminations.", "The slab is bare and stoichiometric. A learned potential (PET-OMat) chose its cut.", "The remaining notes are on the crystal's structure and ground state.", "The gap in r²SCAN is typically 20 to 30% too narrow, by our tests."], "caution": "Some of these results are doubtful; see the notes after them.", "structure": {"cell": {"a": 5.015, "c": 9.68}, "sites": [["Al", "8d", 0.1762, 0.25, 0.125], ["C", "4a", 0, 0, 0], ["S", "4b", 0, 0, 0.5]], "relaxed_in": "r²SCAN", "starting_structure": "a calculated one from the Open Quantum Materials Database", "slab": {"atoms": 40, "thickness_A": 22.3, "surface_cell": {"a": 5.01, "b": 6.0, "gamma": 114.7}}}, "values": {"mean_surface_energy_J_per_m2": null, "ionisation_energy_eV": null, "electron_affinity_eV": null}, "ground_state": {"method": "r²SCAN", "program": "dft", "energy_above_hull_meV_per_atom": 0, "magnetic_order": "none"}, "notes_on_the_results": {"notes": ["As cut, the slab has an electric field inside, from a polar cut or from charge that passes between its sides, and it wasn't relaxed. Another termination of this face needn't have one. Such a field tilts a slab's levels, and makes its energy depend on its thickness. So its figures are unreliable, and none is given as a value."], "on_the_method": {"known_error": "None applies, since it gives no value."}}, "run_times": {"this_property": ["The learned potential PET-OMat, first guess at the structure, which DFT may not use (8 atoms): 7 s on 4 vCPUs (Intel Xeon).", "The learned potential PET-OMat, screening and relaxations of candidate slabs, 4 runs (at most 128 atoms): from 43 s (1 face) to 4.4 min (13 faces) on 16 vCPUs (Intel Xeon), summing to 6.7 min.", "r²SCAN relaxation in a fixed cell (24 atoms, 9 k-points, cell with vacuum, 5 steps): 41 s on 4 vCPUs (Intel Xeon Platinum 8175M).", "r²SCAN relaxation in a fixed cell, 6 runs (cell with vacuum): from 16 s (40 atoms, 9 k-points, 5 steps) to 1.7 min (80 atoms, 24 k-points, 6 steps) on 16 vCPUs (AMD EPYC), summing to 4.2 min.", "r²SCAN single point, 9 runs: from 5 s (8 atoms, 96 k-points) to 78 s (8 atoms, 1,656 k-points) on 4 vCPUs, summing to 3.6 min.", "r²SCAN single point, 14 runs: from 15 s (48 atoms, 8 k-points, cell with vacuum) to 2.5 min (80 atoms, 54 k-points, cell with vacuum) on 16 vCPUs (AMD EPYC), summing to 13 min.", "r²SCAN single point with band energies, 2 runs (cell with vacuum): 31 s (40 atoms, 16 k-points, bands at 20 k-points) and 63 s (80 atoms, 18 k-points, bands at 18 k-points) on 16 vCPUs (AMD EPYC).", "r²SCAN single point with band energies (8 atoms, 75 k-points, bands at 1 k-point): 5 s on 4 vCPUs (AMD EPYC).", "HSE06 single point with band energies (8 atoms, 75 k-points, bands at 2 k-points): 12 s on 16 vCPUs (AMD EPYC).", "HSE06 single point, 3 runs (cell with vacuum): from 40 s (24 atoms, 4 k-points) to 18 min (48 atoms, 12 k-points) on 16 vCPUs (AMD EPYC), summing to 30 min.", "Together these used 15 vCPU-hours.", "These runs were for 5 cuts of its faces together."]}}